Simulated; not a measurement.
{"formula": "HoPO4", "space_group": "I4_1/amd", "property": "the optical frequencies, with the atoms that move in each", "method": {"name": "lattice dynamics at Γ, starting from the crystal as relaxed in r²SCAN", "program": "our DFT code", "run_in": "r²SCAN", "as_run": ["Our DFT code calculated the vibrations at Γ by perturbation theory in r²SCAN, for the relaxed crystal."], "in_general": "The harmonic frequencies at the zone centre of the primitive cell are calculated in the ground state's own method and magnetic order, for a metal or an insulator. They leave out the longitudinal shift, anharmonicity and the rest of the zone, so they can't show that a crystal is stable. Against 15 or more crystals' measurements, r²SCAN's and HSE06's highest frequency was typically 2 or 3% off, more if soft. Our DFT code gives the force constants, or VASP the forces on displaced atoms, from which our own scripts take them. The scripts impose the crystal's symmetry and the acoustic sum rule, and find the modes.", "caveats": ["Our PAW files hold the 4f electrons of Ho in the core, as those of a trivalent ion, so its 4f moments and levels are left out unless a method treats that shell by name."]}, "notes": ["Our DFT code calculated the vibrations at Γ by perturbation theory in r²SCAN, for the relaxed crystal."], "structure": {"origin_choice": 2, "cell": {"a": 6.862, "c": 5.993}, "sites": [["Ho", "4a", 0, 0.75, 0.125], ["P", "4b", 0, 0.25, 0.375], ["O", "16h", 0, 0.0746, 0.2146]], "relaxed_in": "r²SCAN", "starting_structure": "a measured one from the Crystallography Open Database"}, "values": {"lowest_optical_vibration_at_Γ_in_cm⁻¹": 118, "highest_vibration_at_Γ_without_the_longitudinal_shift_in_cm⁻¹": 1062}, "notes_on_the_results": {"notes": ["Optical vibrations at Γ in cm⁻¹, each with the element that has the largest share of its kinetic energy: 118 (100% O), 133 (×2, 76% Ho), 143 (94% Ho), 186 (×2, 74% O), 201 (×2, 49% O), 235 (100% O), 269 (54% O), 299 (×2, 73% O), 308 (66% O), 327 (100% O), 338 (×2, 96% O), 416 (100% O), 485 (100% O), 514 (×2, 72% O), 557 (100% O), 574 (×2, 78% O), 630 (66% O), 654 (70% O), 986 (100% O), 991 (×2, 59% O), 1000 (100% O), 1021 (×2, 59% O), 1061 (55% O), 1062 (60% O). In a polar crystal these are the transverse frequencies.", "Each element's frequency in cm⁻¹, if one of its atoms moved in every primitive cell, all in step, with the other atoms held, as a root mean square over sites and directions: Ho 155, P 736 and O 598. The root mean square of all the frequencies at Γ, with the three acoustic ones as zero, is 576 cm⁻¹."]}, "run_times": {"this_calculation": ["Our DFT code, r²SCAN DFPT Γ-point phonons with their ground state (12 atoms, 4×4×4 k-mesh): 83 s on 16 vCPUs (Intel Xeon)."]}}